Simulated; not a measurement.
{"formula": "SiSF2", "space_group": "Pnna", "property": "spin–orbit splittings at the band edges", "method": {"name": "r²SCAN with spin–orbit coupling", "program": "dft", "known_error": "In our tests on 11 semiconductors with no atom heavier than tellurium, r²SCAN's split-off energies were typically 5% under the measured ones (in Carrier and Wei, arXiv:cond-mat/0403409), while its gaps are usually too narrow, and its spin splittings have had only one test against measurement (Sakano et al., arXiv:1205.3005)."}, "notes": ["The bands, and so the gap, were made self-consistent with spin–orbit coupling, with no atom moved.", "The crystal has an inversion, which with time reversal keeps every level twofold, so no band's spins are split.", "The remaining notes are on the crystal's structure and ground state.", "The gap of a halide in r²SCAN+rVV10 is typically 25 to 35% too narrow, by our tests."], "values": {"r²SCAN_gap_without_the_coupling_eV": 4.58, "r²SCAN_gap_with_the_coupling_eV": 4.58, "valence_top_at": "Γ", "conduction_bottom_at": "Γ", "valence_spin_splitting_meV": 0, "valence_spin_splitting_coefficient_α_eV_Å": 0, "conduction_spin_splitting_meV": 0, "conduction_spin_splitting_coefficient_α_eV_Å": 0}, "structure": {"cell": {"a": 5.576, "b": 4.637, "c": 11.342}, "sites": [["Si", "4c", 0.25, 0, 0.151], ["S", "4d", 0.0044, 0.25, 0.25], ["F", "8e", 0.0916, 0.7005, 0.4297]], "relaxed_in": "r²SCAN+rVV10", "starting_structure": "a calculated one from the Alexandria database"}, "ground_state": {"method": "r²SCAN+rVV10", "program": "dft", "energy_above_hull_meV_per_atom": 44, "magnetic_order": "none"}, "notes_on_the_results": {"notes": ["Without the coupling, neither edge is a threefold level that lies clear of the other bands, so no split-off energy is given."]}, "run_times": {"this_property": ["r²SCAN single point, 2 runs (16 atoms): 11 s (40 k-points) and 17 s (144 k-points) on 4 vCPUs (AMD EPYC).", "r²SCAN single point with band energies (16 atoms, 40 k-points, bands at 72 k-points): 8 s on 16 vCPUs (AMD EPYC).", "r²SCAN single point with band energies (16 atoms, 40 k-points, bands at 4 k-points): 10 s on 4 vCPUs (AMD EPYC).", "r²SCAN+SOC single point with band energies (16 atoms, 40 k-points, with a search for the band edges over many further k-points): 13 s on 16 vCPUs (AMD EPYC).", "Together these used 8.1 vCPU-minutes."]}}